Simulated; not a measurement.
{"formula": "RbTl2UCl8", "space_group": "P2/m", "property": "magnetic ordering temperature, exchange couplings and magnons", "method": {"name": "r²SCAN+rVV10 fit to collinear orders' energies, with a classical Monte Carlo", "program": "The DFT code and UppASD 6.0.2", "known_error": "Our tests had too few crystals with such spins to give its error."}, "notes": ["These values belong to the calculated collinear order, which may well not be the real one, and another order would have others.", "The couplings are from the energies of collinear orders, with the relaxed crystal held. 14 runs were made, in cells of up to 24 atoms. The k-meshes have 12 to 16 points.", "The Curie–Weiss temperature is much rougher than an ordering temperature, and can have the wrong sign where couplings compete.", "With the same couplings, quantum spins S would have mean-field and Curie–Weiss temperatures (S + 1)/S times as large as these classical ones.", "The remaining notes are on the crystal's structure and ground state.", "A partly filled 5f shell has several states in r²SCAN, and a calculation can end in one that is up to 0.1 eV per atom above the lowest, with another gap and another ranking of the magnetic orders. In our tests against measurement, r²SCAN bound uranium's fluorides and chlorides too strongly, by 0.06 to 0.24 eV per atom, and most at its highest valences.", "The ground state's moments on uranium are the spins alone, without the orbital moments that spin–orbit coupling brings. The real moments on uranium, and their order, may be quite different, or they may vanish.", "r²SCAN puts the filled 5f levels of uranium too high and the empty ones too low, so the real gap may be much wider than r²SCAN's, as it was by 1.5 to 2 eV in our tests of three dioxides.", "r²SCAN+rVV10 can choose the wrong magnetic order, or give one to a crystal that really has none."], "caution": "Some of these results are doubtful; see the notes after them.", "structure": {"cell": {"a": 5.796, "b": 9.689, "c": 7.308, "beta": 106.59}, "sites": [["Rb", "1a", 0, 0, 0], ["Tl", "2l", 0.5, 0.2242, 0.5], ["U", "1b", 0, 0.5, 0], ["Cl", "2m", 0.5729, 0, 0.2611], ["Cl", "2n", 0.4256, 0.5, 0.2091], ["Cl", "4o", 0.0693, 0.3085, 0.7819]], "relaxed_in": "r²SCAN+rVV10", "starting_structure": "a calculated one from the Alexandria database"}, "values": {"curie_temperature_K": null}, "ground_state": {"method": "r²SCAN+rVV10", "program": "dft", "energy_above_hull_meV_per_atom": 73, "magnetic_order": "ferromagnetic", "kind_of_order_is_decided_in_this_method": false}, "notes_on_the_results": {"notes": ["Because of the f moments of U, none of the figures below is given as a value.", "They are fitted to E = −Σ J e·e over pairs of unit vectors, so a positive J favours parallel spins. There are 4 couplings, out to 9.7 Å, which take in those of longer bonds. Of the couplings, 2 are too small to tell from none, and taken as none. The fit misses the energies by 0.02 meV per spin, where those energies span 0.38 meV per spin. The spins are U 1.0 μB, by the orders' net moments. Spin–orbit coupling is left out, and the functional describes the f moments of U badly, so what follows may be far from the truth. One of the orders lies 0.06 meV per spin below the calculated order.", "The chief couplings in meV, each with the first atom's number of such neighbours: U–U +0.15 (2 at 5.80 Å), −0.04 (2 at 7.93 Å).", "All of one atom's couplings add up to: U +0.22 meV.", "Cooled in UppASD, the model ends in a spiral or canted state, 0.07 meV per spin below this order. That gain is 39.4% of the cooled state's energy. In that state the U–U pairs at 7.93 Å that are parallel in this order have a mean cosine of −1.00.", "In a classical Monte Carlo (UppASD) the cooled state orders at 0.51 K, against 1.4 K in mean field. That state isn't the collinear order that was calculated. In one direction its order has next to no stiffness, since its layers or chains are hardly coupled or since couplings cancel, and a lone layer or chain of such spins never quite orders. So the Monte Carlo's figure is only an estimate: the temperature at which the order spreads across the finite sample that was simulated, or across one of its layers. Whether and where the real crystal orders would depend on its anisotropy and on quantum fluctuations, which are left out. The Curie–Weiss temperature is +0.87 K for these classical spins.", "The remaining notes are on the crystal's structure and ground state.", "The crystal's relaxation moved far from the starting structure.", "The crystal's strongest bonds, judged by their lengths, formed layers before its relaxation, and now form a three-dimensional network.", "The magnetic order is undecided, since the lowest states are too close to rank with confidence."]}, "run_times": {"this_property": ["r²SCAN+rVV10 single point, 14 runs (24 atoms, spin-polarised): from 7 s to 43 s (both of those: 16 k-points) on 16 vCPUs, summing to 4.2 min.", "UppASD, classical Heisenberg Monte Carlo temperature scan with the model's ground state (1 spin and 2 couplings per cell, supercells of some thousands of spins): 44 s on 16 vCPUs (Intel Xeon).", "Together these used 79 vCPU-minutes."]}}